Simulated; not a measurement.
{"formula": "CdO", "space_group": "F-43m", "property": "elastic stiffness", "method": {"name": "r²SCAN, from the stresses under strains of about 2% with the atoms relaxed, at 0 K", "program": "dft", "known_error": "In our tests of r²SCAN on semiconductors and insulators without moments, the bulk modulus was typically 6% from the measured one (167 crystals), and the shear modulus 4%, mostly too high (57)."}, "notes": ["The constants are the independent ones, in Voigt's notation.", "The first three moduli are a polycrystal's, as Hill's means of Reuss's and Voigt's bounds, and they give the sound speeds and the Debye temperature. The hydrostatic bulk modulus is a single crystal's, in the limit of zero pressure. The minimum conductivity is Cahill's estimate of what vibrations alone would carry in the same solid fully disordered, at high temperature, and isn't the crystal's.", "An elastically stable crystal can still have unstable vibrations.", "The remaining notes are on the crystal's structure and ground state.", "The gap of an oxide of Zn, Cd, In or tetravalent Sn in r²SCAN is often half the real one."], "caution": "Some of these results are doubtful; see the notes after them.", "values": {"bulk_modulus_GPa": 107, "shear_modulus_GPa": 15.5, "young_modulus_GPa": 44.3, "poisson_ratio": 0.43, "elastically_stable": true, "elastic_constants_GPa": {"C11": 115, "C12": 103, "C44": 28.8}, "density_g_per_cm3": 6.54, "hydrostatic_bulk_modulus_GPa": 107, "bulk_modulus_bounds_GPa": [107, 107], "shear_modulus_bounds_GPa": [11.3, 19.6], "universal_anisotropy_index": 3.7, "bulk_over_shear_modulus": 6.93, "young_moduli_along_x_y_z_GPa": [17.4, 17.4, 17.4], "linear_compressibilities_along_x_y_z_per_TPa": [3.1, 3.1, 3.1], "longitudinal_sound_speed_km_per_s": 4.43, "transverse_sound_speed_km_per_s": 1.54, "mean_sound_speed_km_per_s": 1.75, "debye_temperature_K": 205, "minimum_lattice_thermal_conductivity_W_per_m_K": 0.65}, "measured": ["Measured on CdO (cubic, Fm-3m): Debye temperature 415 K.", "Measured on CdO (NaCl structure, Fm-3m): Debye temperature 255 K (diffraction, divalent-ion scattering factors, X-ray Debye-Waller factors).", "Measured on CdO (Fm-3m): bulk modulus 150 GPa (powder, high-pressure X-ray diffraction).", "Measured on CdO (Fm-3m): bulk modulus 140 GPa.", "Measured on CdO (monteponite, Fm-3m): bulk modulus 148 GPa (298 K, isothermal, K' fixed at 4).", "Measured on CdO (rock salt, Fm-3m): density 8.2386 g/cm³ (300 K, X-ray density).", "Measured on CdO (rock-salt, Fm-3m): density 8.15 g/cm³.", "Measured on CdO (Fm-3m): density 8.15 g/cm³ (293 K, crystalline)."], "structure": {"cell": {"a": 5.072}, "sites": [["Cd", "4a", 0, 0, 0], ["O", "4c", 0.25, 0.25, 0.25]], "relaxed_in": "r²SCAN", "starting_structure": "a calculated one from the Open Quantum Materials Database"}, "ground_state": {"method": "r²SCAN", "program": "dft", "energy_above_hull_meV_per_atom": 93, "magnetic_order": "none"}, "notes_on_the_results": {"notes": ["The crystal is so anisotropic that its polycrystal's shear modulus, and what follows from that, is only a rough guide.", "The remaining notes are on the crystal's structure and ground state.", "The crystal lies 93 meV per atom above another structure of this formula, a measured one (COD 9006671) in space group Fm-3m."]}, "run_times": {"this_property": ["r²SCAN relaxation in a fixed cell for the elastic constants, 2 runs (2 atoms, 23×23×23 k-mesh, 3 steps): 26 to 36 s each on 16 vCPUs (AMD EPYC)."]}}